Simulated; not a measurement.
{"material": "amorphous Ga₀.₅Ge₀.₅O₁.₅N₀.₁₇ on 4H-SiC", "family": "amorphous insulators on GaN and silicon carbide", "design": {"channel": "4H-SiC", "host": "Ge", "guest": "Ga", "share": 0.5, "nitrogen": 0.1}, "what": "one periodic stack of amorphous Ga₀.₅Ge₀.₅O₁.₅N₀.₁₇ and 4H-SiC(0001), with two interfaces", "formula": "Ga21C120Ge21H24N9O72Si120", "method": "Quenched from the melt with the learned potential PET-MAD, and partly relaxed in r²SCAN with the channel's inner planes held. The barriers use this stack's line-up, HSE06 edges for the channel, and dielectric-dependent PBE0 edges for the vibrating glass. The channel is two mirrored halves, whose backs are capped with hydrogen and face each other across a gap.", "check_against_measurements": {"summary": "Barriers for holes were compared with 18 photoemission values from three groups, mostly of simple oxides on GaN. A change of insulator within one group's values was 0.63 eV off, against 1.03 eV for predicting no change, but among the metal oxides alone it was hardly better than predicting no change. Barriers for electrons failed the same check (1.6 eV off, no better than no change), and oxynitrides, the interface's own dipole and the other properties are unchecked.", "properties": {"barrier for holes": {"bar": "missed, with an error in a change of 0.63 eV, where 0.5 was allowed and predicting no change gives 1.03", "least_change_taken_as_resolved": "0.65 eV"}}, "failed": {"barrier for electrons": "an error in a change of 1.63 eV, against a bar of 0.50 and 1.60 for predicting no change"}}, "caveats": ["By our own rule, a cell is partly crystallised if its cations' strongest Bragg peak is over half a perfect crystal's. Glassy ones have 0.15 to 0.4 of it, and some lie between.", "The hybrid's gaps of these glasses can miss those of real films by about 2 eV either way. Silica's is 9.9 eV against a measured 8.9 (Afanas'ev and Stesmans, 2000), and MgO's barriers on GaN are 2.3 eV for holes and 0.1 for electrons, against a measured 1.2 and 2.8 (Supardan and colleagues, 2019)."], "caution": "Some of these results are doubtful; see the notes after them.", "quench_ps": 13.8, "partly_crystallised": false, "strongest_bragg_peak_of_the_cations": 0.264, "barriers_ev": {"electrons": -0.511, "holes": 2.308}, "r2scan_gap_at_one_k_point_ev": 1.805, "largest_force_left_ev_angstrom": 0.051, "structure_from_learned_potential": {"lattice_angstrom": [[9.228, 5.328, 0.0], [-9.228, 5.328, 0.0], [0.0, 0.0, 47.635]], "sites_fractional": [["Si", 0.9966, 0.4994, 0.5758], ["Si", 0.1662, 0.8362, 0.5755], ["Si", 0.9938, 0.0016, 0.5762], ["Si", 0.1663, 0.3331, 0.5746], ["Si", 0.3329, 0.6656, 0.5758], ["Si", 0.3262, 0.1676, 0.5762], ["Si", 0.4994, 0.4993, 0.5747], ["Si", 0.6652, 0.837, 0.5748], ["Si", 0.4984, 0.0005, 0.5764], ["Si", 0.6655, 0.3297, 0.5759], ["Si", 0.8289, 0.665, 0.5746], ["Si", 0.8347, 0.1685, 0.5731], ["C", 0.1651, 0.667, 0.5632], ["C", 0.3325, 0.0025, 0.5628], ["C", 0.1612, 0.1645, 0.5615], ["C", 0.3333, 0.5003, 0.5621], ["C", 0.4971, 0.8336, 0.5624], ["C", 0.4984, 0.3311, 0.5626], ["C", 0.6644, 0.6689, 0.5618], ["C", 0.8313, 0.0006, 0.5612], ["C", 0.6656, 0.1659, 0.5621], ["C", 0.831, 0.4988, 0.5618], ["C", 0.9972, 0.8345, 0.5632], ["C", 0.0006, 0.3363, 0.5617], ["Si", 0.1663, 0.6666, 0.523], ["Si", 0.3334, 0.0007, 0.523], ["Si", 0.1655, 0.1659, 0.5224], ["Si", 0.3335, 0.5001, 0.5225], ["Si", 0.4993, 0.8333, 0.5227], ["Si", 0.4997, 0.3326, 0.5228], ["Si", 0.6661, 0.667, 0.5224], ["Si", 0.8334, 1.0, 0.522], ["Si", 0.666, 0.1666, 0.5225], ["Si", 0.8328, 0.4995, 0.5225], ["Si", 0.9996, 0.8339, 0.5229], ["Si", 0.0002, 0.3341, 0.5223], ["C", 0.1667, 0.5, 0.5093], ["C", 0.3333, 0.8333, 0.5093], ["C", 0.1667, 1.0, 0.5093], ["C", 0.3333, 0.3333, 0.5093], ["C", 0.5, 0.6667, 0.5093], ["C", 0.5, 0.1667, 0.5093], ["C", 0.6667, 0.5, 0.5093], ["C", 0.8333, 0.8333, 0.5093], ["C", 0.6667, 1.0, 0.5093], ["C", 0.8333, 0.3333, 0.5093], ["C", 0.0, 0.6667, 0.5093], ["C", 0.0, 0.1667, 0.5093], ["Si", 0.1667, 0.5, 0.4696], ["Si", 0.3333, 0.8333, 0.4696], ["Si", 0.1667, 1.0, 0.4696], ["Si", 0.3333, 0.3333, 0.4696], ["Si", 0.5, 0.6667, 0.4696], ["Si", 0.5, 0.1667, 0.4696], ["Si", 0.6667, 0.5, 0.4696], ["Si", 0.8333, 0.8333, 0.4696], ["Si", 0.6667, 1.0, 0.4696], ["Si", 0.8333, 0.3333, 0.4696], ["Si", 0.0, 0.6667, 0.4696], ["Si", 0.0, 0.1667, 0.4696], ["C", 0.1667, 0.6667, 0.4563], ["C", 0.3333, 0.0, 0.4563], ["C", 0.1667, 0.1667, 0.4563], ["C", 0.3333, 0.5, 0.4563], ["C", 0.5, 0.8333, 0.4563], ["C", 0.5, 0.3333, 0.4563], ["C", 0.6667, 0.6667, 0.4563], ["C", 0.8333, 0.0, 0.4563], ["C", 0.6667, 0.1667, 0.4563], ["C", 0.8333, 0.5, 0.4563], ["C", 0.0, 0.8333, 0.4563], ["C", 0.0, 0.3333, 0.4563], ["Si", 0.1667, 0.6667, 0.4167], ["Si", 0.3333, 0.0, 0.4167], ["Si", 0.1667, 0.1667, 0.4167], ["Si", 0.3333, 0.5, 0.4167], ["Si", 0.5, 0.8333, 0.4167], ["Si", 0.5, 0.3333, 0.4167], ["Si", 0.6667, 0.6667, 0.4167], ["Si", 0.8333, 0.0, 0.4167], ["Si", 0.6667, 0.1667, 0.4167], ["Si", 0.8333, 0.5, 0.4167], ["Si", 0.0, 0.8333, 0.4167], ["Si", 0.0, 0.3333, 0.4167], ["C", 1.0, 0.5, 0.4036], ["C", 0.1667, 0.8333, 0.4036], ["C", 0.0, 0.0, 0.4036], ["C", 0.1667, 0.3333, 0.4036], ["C", 0.3333, 0.6667, 0.4036], ["C", 0.3333, 0.1667, 0.4036], ["C", 0.5, 0.5, 0.4036], ["C", 0.6667, 0.8333, 0.4036], ["C", 0.5, 1.0, 0.4036], ["C", 0.6667, 0.3333, 0.4036], ["C", 0.8333, 0.6667, 0.4036], ["C", 0.8333, 0.1667, 0.4036], ["Si", 1.0, 0.5, 0.3639], ["Si", 0.1667, 0.8333, 0.3639], ["Si", 0.0, 0.0, 0.3639], ["Si", 0.1667, 0.3333, 0.3639], ["Si", 0.3333, 0.6667, 0.3639], ["Si", 0.3333, 0.1667, 0.3639], ["Si", 0.5, 0.5, 0.3639], ["Si", 0.6667, 0.8333, 0.3639], ["Si", 0.5, 1.0, 0.3639], ["Si", 0.6667, 0.3333, 0.3639], ["Si", 0.8333, 0.6667, 0.3639], ["Si", 0.8333, 0.1667, 0.3639], ["C", 0.1667, 0.6667, 0.3506], ["C", 0.3333, 0.0, 0.3506], ["C", 0.1667, 0.1667, 0.3506], ["C", 0.3333, 0.5, 0.3506], ["C", 0.5, 0.8333, 0.3506], ["C", 0.5, 0.3333, 0.3506], ["C", 0.6667, 0.6667, 0.3506], ["C", 0.8333, 0.0, 0.3506], ["C", 0.6667, 0.1667, 0.3506], ["C", 0.8333, 0.5, 0.3506], ["C", 0.0, 0.8333, 0.3506], ["C", 0.0, 0.3333, 0.3506], ["H", 0.1667, 0.6667, 0.3282], ["H", 0.3333, 0.0, 0.3282], ["H", 0.1667, 0.1667, 0.3282], ["H", 0.3333, 0.5, 0.3282], ["H", 0.5, 0.8333, 0.3282], ["H", 0.5, 0.3333, 0.3282], ["H", 0.6667, 0.6667, 0.3282], ["H", 0.8333, 0.0, 0.3282], ["H", 0.6667, 0.1667, 0.3282], ["H", 0.8333, 0.5, 0.3282], ["H", 0.0, 0.8333, 0.3282], ["H", 0.0, 0.3333, 0.3282], ["Si", 0.0056, 0.5072, 0.0013], ["Si", 0.1673, 0.8361, 0.0015], ["Si", 0.0022, 0.006, 0.0008], ["Si", 0.1694, 0.3337, 0.9987], ["Si", 0.337, 0.668, 0.9988], ["Si", 0.3382, 0.1677, 0.9995], ["Si", 0.5093, 0.5031, 0.9979], ["Si", 0.6727, 0.8381, 0.9993], ["Si", 0.5007, 0.9991, 0.999], ["Si", 0.6732, 0.3367, 0.9992], ["Si", 0.8373, 0.6749, 0.0008], ["Si", 0.8359, 0.1747, 0.0004], ["C", 0.1712, 0.6705, 0.0138], ["C", 0.3357, 0.0012, 0.0133], ["C", 0.1714, 0.1692, 0.0129], ["C", 0.3382, 0.5008, 0.0112], ["C", 0.504, 0.8346, 0.0125], ["C", 0.5052, 0.335, 0.0122], ["C", 0.6702, 0.6709, 0.0132], ["C", 0.8356, 0.0066, 0.0134], ["C", 0.667, 0.1683, 0.0126], ["C", 0.8362, 0.5053, 0.0131], ["C", 0.0024, 0.8385, 0.0139], ["C", 0.0043, 0.3384, 0.0133], ["Si", 0.1677, 0.6672, 0.0531], ["Si", 0.3339, 0.0003, 0.0528], ["Si", 0.1677, 0.1672, 0.0526], ["Si", 0.3344, 0.5002, 0.0518], ["Si", 0.5007, 0.8334, 0.0523], ["Si", 0.501, 0.3336, 0.0522], ["Si", 0.6668, 0.6672, 0.0526], ["Si", 0.8333, 0.0012, 0.0528], ["Si", 0.6663, 0.1667, 0.0525], ["Si", 0.8333, 0.5008, 0.0528], ["Si", 0.0003, 0.8342, 0.0532], ["Si", 0.0011, 0.3342, 0.0528], ["C", 0.1667, 0.5, 0.066], ["C", 0.3333, 0.8333, 0.066], ["C", 0.1667, 1.0, 0.066], ["C", 0.3333, 0.3333, 0.066], ["C", 0.5, 0.6667, 0.066], ["C", 0.5, 0.1667, 0.066], ["C", 0.6667, 0.5, 0.066], ["C", 0.8333, 0.8333, 0.066], ["C", 0.6667, 1.0, 0.066], ["C", 0.8333, 0.3333, 0.066], ["C", 0.0, 0.6667, 0.066], ["C", 0.0, 0.1667, 0.066], ["Si", 0.1667, 0.5, 0.1057], ["Si", 0.3333, 0.8333, 0.1057], ["Si", 0.1667, 1.0, 0.1057], ["Si", 0.3333, 0.3333, 0.1057], ["Si", 0.5, 0.6667, 0.1057], ["Si", 0.5, 0.1667, 0.1057], ["Si", 0.6667, 0.5, 0.1057], ["Si", 0.8333, 0.8333, 0.1057], ["Si", 0.6667, 1.0, 0.1057], ["Si", 0.8333, 0.3333, 0.1057], ["Si", 0.0, 0.6667, 0.1057], ["Si", 0.0, 0.1667, 0.1057], ["C", 0.1667, 0.6667, 0.119], ["C", 0.3333, 0.0, 0.119], ["C", 0.1667, 0.1667, 0.119], ["C", 0.3333, 0.5, 0.119], ["C", 0.5, 0.8333, 0.119], ["C", 0.5, 0.3333, 0.119], ["C", 0.6667, 0.6667, 0.119], ["C", 0.8333, 0.0, 0.119], ["C", 0.6667, 0.1667, 0.119], ["C", 0.8333, 0.5, 0.119], ["C", 0.0, 0.8333, 0.119], ["C", 0.0, 0.3333, 0.119], ["Si", 0.1667, 0.6667, 0.1586], ["Si", 0.3333, 0.0, 0.1586], ["Si", 0.1667, 0.1667, 0.1586], ["Si", 0.3333, 0.5, 0.1586], ["Si", 0.5, 0.8333, 0.1586], ["Si", 0.5, 0.3333, 0.1586], ["Si", 0.6667, 0.6667, 0.1586], ["Si", 0.8333, 0.0, 0.1586], ["Si", 0.6667, 0.1667, 0.1586], ["Si", 0.8333, 0.5, 0.1586], ["Si", 0.0, 0.8333, 0.1586], ["Si", 0.0, 0.3333, 0.1586], ["C", 1.0, 0.5, 0.1717], ["C", 0.1667, 0.8333, 0.1717], ["C", 0.0, 0.0, 0.1717], ["C", 0.1667, 0.3333, 0.1717], ["C", 0.3333, 0.6667, 0.1717], ["C", 0.3333, 0.1667, 0.1717], ["C", 0.5, 0.5, 0.1717], ["C", 0.6667, 0.8333, 0.1717], ["C", 0.5, 1.0, 0.1717], ["C", 0.6667, 0.3333, 0.1717], ["C", 0.8333, 0.6667, 0.1717], ["C", 0.8333, 0.1667, 0.1717], ["Si", 1.0, 0.5, 0.2114], ["Si", 0.1667, 0.8333, 0.2114], ["Si", 0.0, 0.0, 0.2114], ["Si", 0.1667, 0.3333, 0.2114], ["Si", 0.3333, 0.6667, 0.2114], ["Si", 0.3333, 0.1667, 0.2114], ["Si", 0.5, 0.5, 0.2114], ["Si", 0.6667, 0.8333, 0.2114], ["Si", 0.5, 1.0, 0.2114], ["Si", 0.6667, 0.3333, 0.2114], ["Si", 0.8333, 0.6667, 0.2114], ["Si", 0.8333, 0.1667, 0.2114], ["C", 0.1667, 0.6667, 0.2247], ["C", 0.3333, 0.0, 0.2247], ["C", 0.1667, 0.1667, 0.2247], ["C", 0.3333, 0.5, 0.2247], ["C", 0.5, 0.8333, 0.2247], ["C", 0.5, 0.3333, 0.2247], ["C", 0.6667, 0.6667, 0.2247], ["C", 0.8333, 0.0, 0.2247], ["C", 0.6667, 0.1667, 0.2247], ["C", 0.8333, 0.5, 0.2247], ["C", 0.0, 0.8333, 0.2247], ["C", 0.0, 0.3333, 0.2247], ["H", 0.1667, 0.6667, 0.2471], ["H", 0.3333, 0.0, 0.2471], ["H", 0.1667, 0.1667, 0.2471], ["H", 0.3333, 0.5, 0.2471], ["H", 0.5, 0.8333, 0.2471], ["H", 0.5, 0.3333, 0.2471], ["H", 0.6667, 0.6667, 0.2471], ["H", 0.8333, 0.0, 0.2471], ["H", 0.6667, 0.1667, 0.2471], ["H", 0.8333, 0.5, 0.2471], ["H", 0.0, 0.8333, 0.2471], ["H", 0.0, 0.3333, 0.2471], ["O", 0.8432, 0.7609, 0.7027], ["Ge", 0.1995, 0.0619, 0.7992], ["Ga", 0.1712, 0.2819, 0.6887], ["Ga", 0.2212, 0.5469, 0.8347], ["O", 0.157, 0.3178, 0.9649], ["O", 0.0645, 0.2198, 0.6569], ["O", 0.1361, 0.9332, 0.8743], ["O", 0.776, 0.1801, 0.8782], ["Ge", 0.8622, 0.386, 0.944], ["Ga", 0.3499, 0.1067, 0.6825], ["O", 0.8934, 0.4076, 0.6637], ["O", 0.7207, 0.7589, 0.7971], ["O", 0.2276, 0.3857, 0.8174], ["O", 0.1718, 0.3308, 0.6084], ["O", 0.5393, 0.6404, 0.7005], ["Ge", 0.9165, 0.5275, 0.8237], ["O", 0.0023, 0.52, 0.9666], ["O", 0.9351, 0.2436, 0.8334], ["Ge", 0.6679, 0.7451, 0.885], ["O", 0.4863, 0.7989, 0.6579], ["Ga", 0.9755, 0.3005, 0.8765], ["N", 0.1834, 0.7212, 0.9185], ["Ga", 0.5805, 0.6709, 0.824], ["O", 0.8503, 0.6995, 0.9657], ["O", 0.9838, 0.858, 0.9229], ["O", 0.8413, 0.1683, 0.6079], ["Ge", 0.1533, 0.8959, 0.6431], ["O", 0.3621, 0.1773, 0.8149], ["O", 0.5291, 0.334, 0.9174], ["O", 0.1694, 0.8355, 0.6097], ["O", 0.0784, 0.1986, 0.8797], ["O", 0.2432, 0.9973, 0.7116], ["O", 0.2219, 0.1099, 0.7639], ["Ge", 0.1475, 0.1758, 0.6286], ["O", 0.5056, 0.008, 0.61], ["Ge", 0.0488, 0.2413, 0.8072], ["O", 0.3379, 0.6636, 0.6099], ["Ge", 0.7116, 0.5992, 0.7852], ["Ga", 0.0187, 0.5836, 0.6434], ["O", 0.7002, 0.6945, 0.9191], ["Ga", 0.0088, 0.7064, 0.9398], ["O", 0.0567, 0.0832, 0.8121], ["Ge", 0.6119, 0.806, 0.6849], ["O", 0.6748, 0.8577, 0.609], ["O", 0.3854, 0.3552, 0.8638], ["O", 0.9669, 0.6729, 0.8477], ["Ga", 0.6863, 0.1195, 0.6957], ["N", 0.9839, 0.0145, 0.6133], ["Ga", 0.0213, 0.9995, 0.8937], ["O", 0.3142, 0.9299, 0.6598], ["O", 0.8427, 0.2021, 0.9656], ["O", 0.1622, 0.8305, 0.9668], ["Ga", 0.3282, 0.8313, 0.9492], ["O", 0.0672, 0.1326, 0.7193], ["O", 0.6915, 0.8438, 0.965], ["Ga", 0.4814, 0.8638, 0.8525], ["Ga", 0.3864, 0.3479, 0.8261], ["Ga", 0.652, 0.5046, 0.9365], ["N", 0.9927, 0.7374, 0.6546], ["Ga", 0.4992, 0.9842, 0.6474], ["O", 0.7188, 0.5827, 0.7483], ["Ge", 0.8414, 0.8583, 0.9452], ["O", 0.2997, 0.1674, 0.61], ["O", 0.3406, 0.1599, 0.9653], ["N", 0.984, 0.354, 0.9193], ["O", 0.7699, 0.8554, 0.6605], ["O", 0.726, 0.0838, 0.6525], ["Ga", 0.9792, 0.2324, 0.7365], ["Ga", 0.4929, 0.4824, 0.6785], ["Ge", 0.9494, 0.4188, 0.7008], ["N", 0.6718, 0.3327, 0.6128], ["O", 0.3012, 0.473, 0.9092], ["Ge", 0.266, 0.3195, 0.8906], ["O", 0.537, 0.4934, 0.8047], ["Ge", 0.8133, 0.996, 0.6296], ["O", 0.0844, 0.5514, 0.8127], ["O", 0.7695, 0.3713, 0.8368], ["O", 0.8115, 0.6488, 0.6088], ["Ge", 0.3846, 0.1778, 0.9302], ["O", 0.5335, 0.5041, 0.9646], ["N", 0.8287, 0.2509, 0.7183], ["O", 0.1813, 0.0643, 0.6561], ["O", 0.5946, 0.0131, 0.8294], ["O", 0.6958, 0.3455, 0.9642], ["N", 0.5643, 0.8425, 0.8872], ["Ge", 0.8845, 0.6784, 0.7301], ["O", 0.346, 0.4803, 0.6571], ["Ge", 0.1276, 0.0128, 0.7344], ["O", 0.3301, 0.6744, 0.9649], ["Ge", 0.2509, 0.8728, 0.8932], ["O", 0.1827, 0.6172, 0.6605], ["Ga", 0.7354, 0.1871, 0.8387], ["O", 0.3691, 0.0105, 0.917], ["O", 0.842, 0.5275, 0.9257], ["Ge", 0.1361, 0.8263, 0.8426], ["O", 0.9581, 0.5759, 0.715], ["O", 0.1516, 0.8844, 0.8081], ["O", 0.8768, 0.033, 0.923], ["O", 0.544, 0.1374, 0.6763], ["O", 0.1253, 0.4887, 0.8695], ["Ga", 0.9953, 0.2076, 0.9442], ["Ga", 0.1677, 0.5347, 0.9097], ["O", 0.9883, 0.0083, 0.9665], ["Ge", 0.6612, 0.4906, 0.6242], ["O", 0.6383, 0.9401, 0.7076], ["Ga", 0.7948, 0.2789, 0.6326], ["O", 0.4875, 0.9876, 0.965], ["O", 0.995, 0.255, 0.7737], ["O", 0.0061, 0.8384, 0.748], ["O", 0.3584, 0.293, 0.6898], ["O", 0.9828, 0.4824, 0.6103], ["O", 0.5123, 0.4966, 0.609], ["O", 0.8503, 0.5649, 0.7929], ["N", 0.2908, 0.8267, 0.8592], ["O", 0.1069, 0.3965, 0.7091], ["Ga", 0.7409, 0.0108, 0.8938], ["O", 0.6336, 0.6293, 0.8576], ["Ge", 0.8264, 0.7152, 0.6674], ["Ge", 0.3322, 0.6258, 0.6455], ["O", 0.2311, 0.1677, 0.9129], ["O", 0.4183, 0.6874, 0.8311], ["O", 0.8389, 0.9122, 0.876], ["N", 0.6719, 0.5344, 0.6609]]}, "structure_after_r2scan": {"lattice_angstrom": [[9.228, 5.328, 0.0], [-9.228, 5.328, 0.0], [0.0, 0.0, 47.635]], "sites_fractional": [["Si", 0.9956, 0.4972, 0.5757], ["Si", 0.1654, 0.8337, 0.5755], ["Si", 0.9931, 0.9992, 0.576], ["Si", 0.1657, 0.3317, 0.5748], ["Si", 0.332, 0.6634, 0.576], ["Si", 0.3254, 0.1656, 0.5761], ["Si", 0.4983, 0.4978, 0.5748], ["Si", 0.6642, 0.8348, 0.5748], ["Si", 0.4976, 0.9985, 0.5765], ["Si", 0.6642, 0.3278, 0.5757], ["Si", 0.8285, 0.6632, 0.5747], ["Si", 0.8337, 0.1662, 0.573], ["C", 0.1645, 0.665, 0.5634], ["C", 0.3317, 0.0007, 0.563], ["C", 0.1607, 0.1634, 0.5616], ["C", 0.3324, 0.4988, 0.5623], ["C", 0.4961, 0.8315, 0.5627], ["C", 0.4972, 0.3297, 0.5627], ["C", 0.664, 0.6672, 0.562], ["C", 0.8305, 0.9986, 0.5613], ["C", 0.6648, 0.1639, 0.5622], ["C", 0.8304, 0.4973, 0.5619], ["C", 0.9969, 0.8326, 0.5633], ["C", 0.9998, 0.3343, 0.5618], ["Si", 0.1662, 0.6662, 0.523], ["Si", 0.3333, 0.0004, 0.523], ["Si", 0.1653, 0.1656, 0.5224], ["Si", 0.3334, 0.4999, 0.5225], ["Si", 0.4991, 0.8329, 0.5228], ["Si", 0.4995, 0.3323, 0.5228], ["Si", 0.666, 0.6668, 0.5224], ["Si", 0.8332, 0.9997, 0.522], ["Si", 0.666, 0.1663, 0.5224], ["Si", 0.8328, 0.4993, 0.5225], ["Si", 0.9995, 0.8336, 0.5229], ["Si", 0.0002, 0.3338, 0.5223], ["C", 0.1667, 0.5, 0.5093], ["C", 0.3333, 0.8333, 0.5093], ["C", 0.1667, 1.0, 0.5093], ["C", 0.3333, 0.3333, 0.5093], ["C", 0.5, 0.6667, 0.5093], ["C", 0.5, 0.1667, 0.5093], ["C", 0.6667, 0.5, 0.5093], ["C", 0.8333, 0.8333, 0.5093], ["C", 0.6667, 1.0, 0.5093], ["C", 0.8333, 0.3333, 0.5093], ["C", 0.0, 0.6667, 0.5093], ["C", 0.0, 0.1667, 0.5093], ["Si", 0.1667, 0.5, 0.4696], ["Si", 0.3333, 0.8333, 0.4696], ["Si", 0.1667, 1.0, 0.4696], ["Si", 0.3333, 0.3333, 0.4696], ["Si", 0.5, 0.6667, 0.4696], ["Si", 0.5, 0.1667, 0.4696], ["Si", 0.6667, 0.5, 0.4696], ["Si", 0.8333, 0.8333, 0.4696], ["Si", 0.6667, 1.0, 0.4696], ["Si", 0.8333, 0.3333, 0.4696], ["Si", 0.0, 0.6667, 0.4696], ["Si", 0.0, 0.1667, 0.4696], ["C", 0.1667, 0.6667, 0.4563], ["C", 0.3333, 0.0, 0.4563], ["C", 0.1667, 0.1667, 0.4563], ["C", 0.3333, 0.5, 0.4563], ["C", 0.5, 0.8333, 0.4563], ["C", 0.5, 0.3333, 0.4563], ["C", 0.6667, 0.6667, 0.4563], ["C", 0.8333, 0.0, 0.4563], ["C", 0.6667, 0.1667, 0.4563], ["C", 0.8333, 0.5, 0.4563], ["C", 0.0, 0.8333, 0.4563], ["C", 0.0, 0.3333, 0.4563], ["Si", 0.1667, 0.6667, 0.4167], ["Si", 0.3333, 0.0, 0.4167], ["Si", 0.1667, 0.1667, 0.4167], ["Si", 0.3333, 0.5, 0.4167], ["Si", 0.5, 0.8333, 0.4167], ["Si", 0.5, 0.3333, 0.4167], ["Si", 0.6667, 0.6667, 0.4167], ["Si", 0.8333, 0.0, 0.4167], ["Si", 0.6667, 0.1667, 0.4167], ["Si", 0.8333, 0.5, 0.4167], ["Si", 0.0, 0.8333, 0.4167], ["Si", 0.0, 0.3333, 0.4167], ["C", 1.0, 0.5, 0.4036], ["C", 0.1667, 0.8333, 0.4036], ["C", 0.0, 0.0, 0.4036], ["C", 0.1667, 0.3333, 0.4036], ["C", 0.3333, 0.6667, 0.4036], ["C", 0.3333, 0.1667, 0.4036], ["C", 0.5, 0.5, 0.4036], ["C", 0.6667, 0.8333, 0.4036], ["C", 0.5, 1.0, 0.4036], ["C", 0.6667, 0.3333, 0.4036], ["C", 0.8333, 0.6667, 0.4036], ["C", 0.8333, 0.1667, 0.4036], ["Si", 1.0, 0.5, 0.3639], ["Si", 0.1667, 0.8333, 0.3639], ["Si", 0.0, 0.0, 0.3639], ["Si", 0.1667, 0.3333, 0.3639], ["Si", 0.3333, 0.6667, 0.3639], ["Si", 0.3333, 0.1667, 0.3639], ["Si", 0.5, 0.5, 0.3639], ["Si", 0.6667, 0.8333, 0.3639], ["Si", 0.5, 1.0, 0.3639], ["Si", 0.6667, 0.3333, 0.3639], ["Si", 0.8333, 0.6667, 0.3639], ["Si", 0.8333, 0.1667, 0.3639], ["C", 0.1667, 0.6667, 0.3506], ["C", 0.3333, 0.0, 0.3506], ["C", 0.1667, 0.1667, 0.3506], ["C", 0.3333, 0.5, 0.3506], ["C", 0.5, 0.8333, 0.3506], ["C", 0.5, 0.3333, 0.3506], ["C", 0.6667, 0.6667, 0.3506], ["C", 0.8333, 0.0, 0.3506], ["C", 0.6667, 0.1667, 0.3506], ["C", 0.8333, 0.5, 0.3506], ["C", 0.0, 0.8333, 0.3506], ["C", 0.0, 0.3333, 0.3506], ["H", 0.1667, 0.6667, 0.3282], ["H", 0.3333, 0.0, 0.3282], ["H", 0.1667, 0.1667, 0.3282], ["H", 0.3333, 0.5, 0.3282], ["H", 0.5, 0.8333, 0.3282], ["H", 0.5, 0.3333, 0.3282], ["H", 0.6667, 0.6667, 0.3282], ["H", 0.8333, 0.0, 0.3282], ["H", 0.6667, 0.1667, 0.3282], ["H", 0.8333, 0.5, 0.3282], ["H", 0.0, 0.8333, 0.3282], ["H", 0.0, 0.3333, 0.3282], ["Si", 0.0044, 0.5045, 0.0015], ["Si", 0.1662, 0.8336, 0.0015], ["Si", 0.001, 0.0036, 0.0009], ["Si", 0.1675, 0.3312, 0.9988], ["Si", 0.3361, 0.6656, 0.9991], ["Si", 0.3365, 0.165, 0.9996], ["Si", 0.5077, 0.5002, 0.9979], ["Si", 0.671, 0.8349, 0.9995], ["Si", 0.4991, 0.9966, 0.9993], ["Si", 0.6714, 0.334, 0.9996], ["Si", 0.836, 0.6718, 0.0011], ["Si", 0.8341, 0.1718, 0.0008], ["C", 0.1702, 0.6684, 0.0138], ["C", 0.3344, 0.9992, 0.0133], ["C", 0.1703, 0.1671, 0.0128], ["C", 0.337, 0.4984, 0.0111], ["C", 0.5031, 0.8326, 0.0126], ["C", 0.5034, 0.3324, 0.0122], ["C", 0.6687, 0.6681, 0.0132], ["C", 0.8345, 0.0042, 0.0133], ["C", 0.6657, 0.1659, 0.0127], ["C", 0.8353, 0.5029, 0.0131], ["C", 0.0015, 0.8365, 0.0138], ["C", 0.0029, 0.3361, 0.0134], ["Si", 0.1675, 0.6668, 0.0531], ["Si", 0.3335, 0.9998, 0.0528], ["Si", 0.1675, 0.1667, 0.0526], ["Si", 0.3342, 0.4996, 0.0518], ["Si", 0.5007, 0.833, 0.0524], ["Si", 0.5006, 0.333, 0.0523], ["Si", 0.6665, 0.6667, 0.0527], ["Si", 0.8331, 0.0008, 0.0529], ["Si", 0.6659, 0.1661, 0.0526], ["Si", 0.8331, 0.5005, 0.0529], ["Si", 0.0003, 0.8341, 0.0532], ["Si", 0.0009, 0.3339, 0.0529], ["C", 0.1667, 0.5, 0.066], ["C", 0.3333, 0.8333, 0.066], ["C", 0.1667, 1.0, 0.066], ["C", 0.3333, 0.3333, 0.066], ["C", 0.5, 0.6667, 0.066], ["C", 0.5, 0.1667, 0.066], ["C", 0.6667, 0.5, 0.066], ["C", 0.8333, 0.8333, 0.066], ["C", 0.6667, 1.0, 0.066], ["C", 0.8333, 0.3333, 0.066], ["C", 0.0, 0.6667, 0.066], ["C", 0.0, 0.1667, 0.066], ["Si", 0.1667, 0.5, 0.1057], ["Si", 0.3333, 0.8333, 0.1057], ["Si", 0.1667, 1.0, 0.1057], ["Si", 0.3333, 0.3333, 0.1057], ["Si", 0.5, 0.6667, 0.1057], ["Si", 0.5, 0.1667, 0.1057], ["Si", 0.6667, 0.5, 0.1057], ["Si", 0.8333, 0.8333, 0.1057], ["Si", 0.6667, 1.0, 0.1057], ["Si", 0.8333, 0.3333, 0.1057], ["Si", 0.0, 0.6667, 0.1057], ["Si", 0.0, 0.1667, 0.1057], ["C", 0.1667, 0.6667, 0.119], ["C", 0.3333, 0.0, 0.119], ["C", 0.1667, 0.1667, 0.119], ["C", 0.3333, 0.5, 0.119], ["C", 0.5, 0.8333, 0.119], ["C", 0.5, 0.3333, 0.119], ["C", 0.6667, 0.6667, 0.119], ["C", 0.8333, 0.0, 0.119], ["C", 0.6667, 0.1667, 0.119], ["C", 0.8333, 0.5, 0.119], ["C", 0.0, 0.8333, 0.119], ["C", 0.0, 0.3333, 0.119], ["Si", 0.1667, 0.6667, 0.1586], ["Si", 0.3333, 0.0, 0.1586], ["Si", 0.1667, 0.1667, 0.1586], ["Si", 0.3333, 0.5, 0.1586], ["Si", 0.5, 0.8333, 0.1586], ["Si", 0.5, 0.3333, 0.1586], ["Si", 0.6667, 0.6667, 0.1586], ["Si", 0.8333, 0.0, 0.1586], ["Si", 0.6667, 0.1667, 0.1586], ["Si", 0.8333, 0.5, 0.1586], ["Si", 0.0, 0.8333, 0.1586], ["Si", 0.0, 0.3333, 0.1586], ["C", 1.0, 0.5, 0.1717], ["C", 0.1667, 0.8333, 0.1717], ["C", 0.0, 0.0, 0.1717], ["C", 0.1667, 0.3333, 0.1717], ["C", 0.3333, 0.6667, 0.1717], ["C", 0.3333, 0.1667, 0.1717], ["C", 0.5, 0.5, 0.1717], ["C", 0.6667, 0.8333, 0.1717], ["C", 0.5, 1.0, 0.1717], ["C", 0.6667, 0.3333, 0.1717], ["C", 0.8333, 0.6667, 0.1717], ["C", 0.8333, 0.1667, 0.1717], ["Si", 1.0, 0.5, 0.2114], ["Si", 0.1667, 0.8333, 0.2114], ["Si", 0.0, 0.0, 0.2114], ["Si", 0.1667, 0.3333, 0.2114], ["Si", 0.3333, 0.6667, 0.2114], ["Si", 0.3333, 0.1667, 0.2114], ["Si", 0.5, 0.5, 0.2114], ["Si", 0.6667, 0.8333, 0.2114], ["Si", 0.5, 1.0, 0.2114], ["Si", 0.6667, 0.3333, 0.2114], ["Si", 0.8333, 0.6667, 0.2114], ["Si", 0.8333, 0.1667, 0.2114], ["C", 0.1667, 0.6667, 0.2247], ["C", 0.3333, 0.0, 0.2247], ["C", 0.1667, 0.1667, 0.2247], ["C", 0.3333, 0.5, 0.2247], ["C", 0.5, 0.8333, 0.2247], ["C", 0.5, 0.3333, 0.2247], ["C", 0.6667, 0.6667, 0.2247], ["C", 0.8333, 0.0, 0.2247], ["C", 0.6667, 0.1667, 0.2247], ["C", 0.8333, 0.5, 0.2247], ["C", 0.0, 0.8333, 0.2247], ["C", 0.0, 0.3333, 0.2247], ["H", 0.1667, 0.6667, 0.2471], ["H", 0.3333, 0.0, 0.2471], ["H", 0.1667, 0.1667, 0.2471], ["H", 0.3333, 0.5, 0.2471], ["H", 0.5, 0.8333, 0.2471], ["H", 0.5, 0.3333, 0.2471], ["H", 0.6667, 0.6667, 0.2471], ["H", 0.8333, 0.0, 0.2471], ["H", 0.6667, 0.1667, 0.2471], ["H", 0.8333, 0.5, 0.2471], ["H", 0.0, 0.8333, 0.2471], ["H", 0.0, 0.3333, 0.2471], ["O", 0.8369, 0.748, 0.7029], ["Ge", 0.1859, 0.0356, 0.7991], ["Ga", 0.1791, 0.2865, 0.6875], ["Ga", 0.213, 0.5204, 0.8347], ["O", 0.1518, 0.3125, 0.965], ["O", 0.0636, 0.2132, 0.6572], ["O", 0.1285, 0.9129, 0.8744], ["O", 0.7704, 0.1616, 0.878], ["Ge", 0.8603, 0.3764, 0.9448], ["Ga", 0.3503, 0.1001, 0.6823], ["O", 0.8919, 0.4032, 0.6635], ["O", 0.7101, 0.7344, 0.7973], ["O", 0.2179, 0.3605, 0.8167], ["O", 0.1712, 0.3278, 0.6088], ["O", 0.5377, 0.6336, 0.7007], ["Ge", 0.9102, 0.5064, 0.824], ["O", 0.0006, 0.5145, 0.9666], ["O", 0.9281, 0.2213, 0.8328], ["Ge", 0.6645, 0.7266, 0.8852], ["O", 0.4833, 0.7909, 0.6581], ["Ga", 0.9682, 0.2853, 0.8784], ["N", 0.1806, 0.7089, 0.9189], ["Ga", 0.5724, 0.6445, 0.8246], ["O", 0.8488, 0.6939, 0.9658], ["O", 0.9815, 0.8488, 0.9234], ["O", 0.8397, 0.1641, 0.6081], ["Ge", 0.1528, 0.8923, 0.6429], ["O", 0.3427, 0.1464, 0.8175], ["O", 0.5273, 0.322, 0.9176], ["O", 0.1659, 0.8279, 0.6098], ["O", 0.0715, 0.1825, 0.8801], ["O", 0.2469, 0.9912, 0.7116], ["O", 0.222, 0.0925, 0.7644], ["Ge", 0.1464, 0.1714, 0.6284], ["O", 0.5053, 0.0059, 0.6102], ["Ge", 0.0382, 0.2187, 0.8061], ["O", 0.3356, 0.659, 0.6103], ["Ge", 0.7054, 0.5778, 0.7851], ["Ga", 0.0176, 0.5809, 0.6431], ["O", 0.6972, 0.6814, 0.9195], ["Ga", 0.0066, 0.6963, 0.9402], ["O", 0.0405, 0.057, 0.8101], ["Ge", 0.6101, 0.7989, 0.6849], ["O", 0.6742, 0.8535, 0.6093], ["O", 0.3779, 0.3483, 0.8632], ["O", 0.962, 0.6496, 0.8487], ["Ga", 0.6883, 0.1126, 0.6946], ["N", 0.983, 0.0107, 0.6136], ["Ga", 0.017, 0.9839, 0.8937], ["O", 0.3128, 0.9229, 0.6596], ["O", 0.8397, 0.1974, 0.9658], ["O", 0.1606, 0.8251, 0.9666], ["Ga", 0.3266, 0.826, 0.9495], ["O", 0.0704, 0.1249, 0.7192], ["O", 0.6891, 0.8375, 0.9651], ["Ga", 0.4745, 0.8406, 0.8523], ["Ga", 0.3758, 0.3233, 0.8258], ["Ga", 0.6502, 0.4923, 0.9373], ["N", 0.9943, 0.7348, 0.6556], ["Ga", 0.4978, 0.9775, 0.6472], ["O", 0.7198, 0.5665, 0.7483], ["Ge", 0.8382, 0.8491, 0.9456], ["O", 0.298, 0.163, 0.6101], ["O", 0.3358, 0.1545, 0.9653], ["N", 0.979, 0.3415, 0.9198], ["O", 0.7703, 0.8511, 0.6608], ["O", 0.7262, 0.0773, 0.6527], ["Ga", 0.9787, 0.2209, 0.7353], ["Ga", 0.4948, 0.4764, 0.6787], ["Ge", 0.9516, 0.412, 0.7], ["N", 0.6685, 0.3288, 0.6129], ["O", 0.2949, 0.4568, 0.9099], ["Ge", 0.2596, 0.3053, 0.8905], ["O", 0.5307, 0.4675, 0.8049], ["Ge", 0.8128, 0.9925, 0.6295], ["O", 0.0782, 0.5306, 0.8132], ["O", 0.763, 0.3492, 0.8366], ["O", 0.8115, 0.6461, 0.609], ["Ge", 0.3822, 0.1663, 0.9304], ["O", 0.5327, 0.4986, 0.9646], ["N", 0.8308, 0.2436, 0.7173], ["O", 0.1834, 0.0609, 0.6562], ["O", 0.59, 0.9907, 0.8296], ["O", 0.6937, 0.3412, 0.9645], ["N", 0.5596, 0.8226, 0.8868], ["Ge", 0.8842, 0.668, 0.7298], ["O", 0.3402, 0.4727, 0.6591], ["Ge", 0.1285, 0.0039, 0.7339], ["O", 0.3305, 0.6711, 0.9651], ["Ge", 0.2469, 0.8582, 0.8933], ["O", 0.1786, 0.6087, 0.6608], ["Ga", 0.7314, 0.1656, 0.8384], ["O", 0.3652, 0.9973, 0.9172], ["O", 0.8402, 0.5175, 0.926], ["Ge", 0.1296, 0.8047, 0.843], ["O", 0.9602, 0.5675, 0.715], ["O", 0.1362, 0.858, 0.8083], ["O", 0.8693, 0.0194, 0.923], ["O", 0.543, 0.1297, 0.6762], ["O", 0.1197, 0.4701, 0.8698], ["Ga", 0.9899, 0.1936, 0.945], ["Ga", 0.1635, 0.5214, 0.9104], ["O", 0.9854, 0.0042, 0.9664], ["Ge", 0.6598, 0.4876, 0.6238], ["O", 0.6387, 0.934, 0.7074], ["Ga", 0.7953, 0.2781, 0.6316], ["O", 0.4845, 0.9848, 0.9652], ["O", 0.9915, 0.2417, 0.7726], ["O", 0.0056, 0.8286, 0.7474], ["O", 0.3612, 0.2878, 0.6901], ["O", 0.98, 0.4773, 0.6104], ["O", 0.5104, 0.4946, 0.6093], ["O", 0.8452, 0.547, 0.7935], ["N", 0.2878, 0.8126, 0.8594], ["O", 0.1089, 0.3905, 0.709], ["Ga", 0.7361, 0.9921, 0.8933], ["O", 0.6343, 0.611, 0.8578], ["Ge", 0.8259, 0.7113, 0.6671], ["Ge", 0.3283, 0.6181, 0.6456], ["O", 0.2301, 0.1538, 0.9121], ["O", 0.4099, 0.6607, 0.8319], ["O", 0.8351, 0.8953, 0.876], ["N", 0.6717, 0.5311, 0.6605]]}, "definitions": "The barrier for holes is the channel's valence edge less the insulator's, and that for electrons is the insulator's conduction edge less the channel's. By our own rule, the glass's valence edge passes over one filled level for every 20 anions, which in oxides usually puts it 0.2 to 0.7 eV under the highest, and with nitrogen can put it further. Its conduction edge passes over up to as many empty levels that are spread over fewer than ten atoms.", "notes_on_the_results": {"known_limit": "Against 12 measured cases on GaN and SiC, ten of this method's conduction edges were within about 0.8 eV, as often high as low. MgO's was about 3 eV too low, and that of an oxide of Al and Ti 1.5 eV too high. So a change in the barrier for electrons between insulators was no better than predicting none. "}, "run_times": ["r²SCAN and HSE06 on the channel's crystal (8 atoms): 8 s on 16 vCPUs (Intel Xeon).", "melt, quench and vibrations of the glass with PET-MAD, 6 runs (117 atoms): 1,190 to 2,198 s each on 4 vCPUs (AMD EPYC, Intel Xeon).", "r²SCAN relaxation of the glass in the DFT code, 6 runs (117 atoms): 355 to 1,028 s each on 16 vCPUs (Intel Xeon).", "levels of the glass in the DFT code, once with HSE06 and twice with dielectric-dependent PBE0, 6 runs (117 atoms): 495 to 1,225 s each on 16 vCPUs (Intel Xeon).", "melt and quench of the insulator on the channel with PET-MAD, 10 runs (291 atoms): 670 to 5,398 s each on 16 vCPUs (AMD EPYC, Intel Xeon).", "r²SCAN relaxation of the stack in the DFT code, 10 runs (387 atoms): 245 to 1,407 s each on 16 vCPUs (Intel Xeon)."]}